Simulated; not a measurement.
{"formula": "Bi6SeO12", "space_group": "R-3", "property": "point defect", "of": {"defect": "interstitial Li"}, "method": {"name": "r²SCAN supercell at one k-point, searched from several starting structures in PBEsol, corrected for its size, and set against HSE06's band edges", "program": "VASP 6.6.1, with our DFT code for the band edges and the permittivity, and pydefect 0.10.1 for the correction", "known_error": "This sort of defect wasn't checked systematically, but donors' levels deeper than 0.1 eV were 0.4 eV from measured ones on average, and anion vacancies' 0.6 eV; formation energies were 0.5 eV off for Schottky and Frenkel pairs, nearly all in halides, and a like calculation of neutral oxygen vacancies was 0.8 eV off."}, "notes": ["Charges from +1 to −1 were calculated, in a supercell of 76 atoms whose images lie 10.4 Å apart. There, at one mean-value k-point, away from Γ, VASP relaxed seven defect structures with PBEsol, and then, with r²SCAN, the best at each charge that the defect held. A relaxation stops, often at its first step in the second functional, once it is predicted to gain under 4 meV more in the first or 8 meV in the second, and that gain is counted. One that runs out of steps may have up to 50 meV left. The size correction (after Kumagai and Oba) uses a static permittivity of 25 to 46 by axis.", "Only its likeliest places were calculated, so a lower one may have been missed. Only the nearest neighbours are listed, so longer bonds may be left out. In such a compound of Bi, HSE06's gap may be too wide as well as too narrow, and the levels' depths err with it. The edges' error also passes into the formation energies of charged states, and of those with a shallow or localised carrier.", "The remaining notes are on the crystal's structure and ground state.", "With spin–orbit coupling a gap in r²SCAN is usually too narrow, so it needn't be nearer the real one than the gap without."], "caution": "Some of these results are doubtful; see the notes after them.", "values": {"host_band_gap_eV": 3.03, "stable_charges": [1], "further_charges_may_be_stable": true, "transition_levels": [], "formation_energy_with_fermi_level_at_valence_band_top_eV": {"+1": -0.15}, "formation_energy_with_fermi_level_in_mid_gap_eV": null, "growth_for_these_energies": {"chemical_potentials_from_elements_at_0_K_eV": {"Li": -3.3}, "in_equilibrium_with": ["the phases into which the crystal would decompose, in its place", "solid Bi₁₀O₁₂(SeO₄)₃ (structure by analogy)", "solid Bi₁₄O₂₀(SeO₄) (structure by analogy)", "solid Bi₂O₂(SeO₃) from the Materials Project", "solid Li₂SeO₄ from the Materials Project"]}}, "structure": {"cell": {"a": 10.412, "c": 9.186}, "sites": [["Bi", "18f", 0.0471, 0.2372, 0.6597], ["Se", "3a", 0, 0, 0], ["O", "18f", 0.0363, 0.161, 0.8894], ["O", "18f", 0.0399, 0.203, 0.3922]], "relaxed_in": "r²SCAN", "starting_structure": "a calculated one from the Alexandria database"}, "ground_state": {"method": "r²SCAN", "program": "our DFT code", "energy_above_hull_meV_per_atom": 103, "magnetic_order": "none"}, "notes_on_the_results": {"notes": ["Aligned by the mean electrostatic potential, HSE06's valence-band top lies 0.47 eV below r²SCAN's, and its conduction-band bottom 0.30 eV above r²SCAN's, whose gap is 2.25 eV with the supercell's settings. These values leave out spin–orbit coupling, which narrows the ground state's gap by 0.13 eV. Unless it is said below, a deep level stays put while those edges move, so its depth changes by that edge's shift.", "At a charge of +1, it has 6 O at 2.07 to 2.10 Å. At a charge of −1, it has 3 O at 1.90 Å, and 3 O atoms have moved 0.7 Å off their sites.", "By these energies the crystal can't form from O₂ at 1000 K and 1 bar (−1.10 eV for O), so, of the growths that its competing phases allow, the one that needs the least of that gas is taken, whether or not it is the best. These energies put the crystal 103 meV per atom above its competing phases of other formulas, so it is taken as level with them, which narrows the chemical potentials' range or fixes them. From its element at 0 K, whatever else that would form, it costs 3.30 eV less.", "At a charge of −1 the defect has more electrons than its kind usually holds. The extra electrons may be trapped on the host's atoms beside it, and no run shows whether they would be lower if trapped far away.", "These further numbers aren't settled. A state at a charge of 0 isn't counted, since a carrier might trap itself more deeply. If it is counted, then by r²SCAN's own states, at +1, 0 and −1, the metastable (0/−1) lies 0.73 eV above the valence-band top. At a charge of 0 the search for a trapped hole found one that is bound by 0.70 eV, but only 24% of it lies on its leading atom. The distortion that traps the hole costs 0.75 eV, so that its light would peak at 1.58 eV.", "A charge more negative than 0 would be unusual for this defect, and isn't counted. Whether a charge more negative than +1 is stable isn't known, since that turns on an energy that this method can't give.", "These numbers aren't settled, and are only for information. With the Fermi level at the valence-band top, the formation energy came out at 2.46 eV at a charge of −1. Counted from the valence-band top, the runs put the level (+1/−1) at 1.30 eV. In mid-gap the formation energy came out at 0.95 eV.", "With the Fermi level less than 0.15 eV above the valence-band top its energy is below zero, so it would form until it had pushed the Fermi level back. No growth is in equilibrium with so unstable a crystal. Its own atoms' chemical potentials are on average 0.10 eV higher than those that are used, and one element's may be many times that, which would shift the formation energies, but not the levels.", "The remaining notes are on the crystal's structure and ground state.", "Without spin–orbit coupling, a wide gap in r²SCAN of an oxide of Bi is typically within about 10% of the measured edge of absorption."]}, "run_times": {"this_property": ["Our DFT code, r²SCAN single point, 2 runs (19 atoms): 24 s (54 k-points) and 31 s (144 k-points) on 4 vCPUs.", "Our DFT code, HSE06 single point with band energies (19 atoms, 54 k-points, bands at 2 k-points): 99 s on 16 vCPUs (AMD EPYC).", "Our DFT code, r²SCAN single point with band energies (19 atoms, 80 k-points, bands at 4 k-points): 16 s on 4 vCPUs (Intel Xeon 6975P-C).", "Our DFT code, r²SCAN DFPT Γ-point phonons, permittivity and Born charges with their ground state (19 atoms, 4×4×4 k-mesh, further k-points of its own for the field's response): 3.6 min on 4 vCPUs (Intel Xeon 6975P-C).", "pydefect, finite-size charge corrections, 11 runs: 2 to 5 s each on 4 vCPUs, summing to 33 s.", "Its runs, timed or not, include those on the perfect crystal, and any on an element, but not those behind its hull of competing phases."]}}